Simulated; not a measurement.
{"formula": "Cs3Cd2GeCl9", "space_group": "P-3m1", "property": "relaxed structure and formation energy", "method": {"name": "r²SCAN+rVV10", "program": "dft"}, "notes": ["A learned potential took the relaxation's first steps, and DFT finished it. No distortion of lower symmetry was looked for, except any that an order of spins or orbitals brings, so the crystal may be unstable against one.", "The hull is built from a list of measured and predicted phases of these elements, in the same method. Most of those were relaxed by a learned potential and then loosely by DFT, which in a few left the potential's cell as it was.", "A label such as Cs1 counts that element's sites, in the structure's order.", "The formation energy is relative to bcc Cs, hcp Cd, diamond Ge and Cl₂ molecules.", "Our list of phases has no other structure of this formula, so none was compared.", "The gap of a halide in r²SCAN+rVV10 is typically 25 to 35% too narrow, by our tests."], "structure": {"cell": {"a": 7.394, "c": 9.053}, "sites": [["Cs", "1a", 0, 0, 0], ["Cs", "2d", "1/3", "2/3", 0.333], ["Cd", "2d", "1/3", "2/3", 0.8339], ["Ge", "1b", 0, 0, 0.5], ["Cl", "3e", 0.5, 0, 0], ["Cl", "6i", 0.167, 0.833, 0.667]], "relaxed_in": "r²SCAN+rVV10", "before_relaxation": {"source": "a calculated one from the Alexandria database", "space_group": "P-3m1", "cell": {"a": 7.541, "c": 9.234}, "sites": [["Cs", "1a", 0, 0, 0], ["Cs", "2d", "1/3", "2/3", 0.3326], ["Cd", "2d", "1/3", "2/3", 0.8331], ["Ge", "1b", 0, 0, 0.5], ["Cl", "3e", 0.5, 0, 0], ["Cl", "6i", 0.1666, 0.8334, 0.6664]]}}, "values": {"formation_energy_eV_per_atom": -1.767, "energy_above_hull_meV_per_atom": 8, "cohesive_energy_eV_per_atom": 3.16, "band_gap_eV": 1.93, "gap_is_direct": false, "least_direct_gap_eV": 3.01, "density_g_per_cm3": 3.93, "volume_Å3_per_atom": 28.57, "magnetic_order": "none", "dimensions_of_bonding": 3, "is_polar": false, "nearest_neighbours_Å": {"Cd–Cl": 2.61, "Ge–Cl": 2.62, "Cs–Cl": 3.69}, "neighbours": {"Cs1": "12 Cl at 3.70 Å [CsCl₁₂ cuboctahedron]", "Cs2": "12 Cl (3 at 3.69 and 9 at 3.70 Å) [CsCl₁₂ cuboctahedron]", "Cd": "6 Cl at 2.61 Å [CdCl₆ octahedron]", "Ge": "6 Cl at 2.62 Å [GeCl₆ octahedron]", "Cl1": "2 Cd at 2.61 Å (180° apart) and 4 Cs (2 at 3.69 and 2 at 3.70 Å)", "Cl2": "1 Cd at 2.61 Å, 1 Ge at 2.62 Å (Cd–Cl–Ge 180°) and 4 Cs at 3.70 Å"}, "lowest_mixture_of_other_formulas": [{"formula": "CsCdCl3", "space_group": "P6_3/mmc", "share_of_atoms": 0.667, "formation_energy_eV_per_atom": -1.864, "structure_is_from": "the Materials Project"}, {"formula": "CsGeCl3", "space_group": "R3m", "share_of_atoms": 0.333, "formation_energy_eV_per_atom": -1.599, "structure_is_from": "the Materials Project"}], "energy_above_that_mixture_meV_per_atom": 8}, "notes_on_the_results": {"notes": ["Through its 6 Cl, Cd shares corners with 3 Cd (Cd–Cl–Cd 180°) and 3 Ge. Through its 6 Cl, Ge shares corners with 6 Cd. That count leaves out Cs.", "No moments survive from a start with parallel spins.", "The band gap is indirect, from H to A. The least direct gap lies at M."], "on_the_method": {"known_error": "On compounds with a large volume per atom in our tests, it missed measured formation enthalpies by 0.06 eV per atom and volumes by 1.7% on average. Its competing phases and elements may have used any of our builds. Put on one zero, their energies agreed within 0.13 meV per atom in nine of ten, but about one magnetic run in fifty ended in another state."}}, "run_times": {"relaxation_and_ground_state": ["The learned potential PET-MAD, first guess at the structure, which DFT may not use (15 atoms): 13 s on 4 vCPUs (Intel Xeon).", "r²SCAN+rVV10 single point, 2 runs (15 atoms): 28 s (18 k-points, spin-polarised) and 29 s (100 k-points) on 4 vCPUs (Intel Xeon).", "r²SCAN+rVV10 relaxation (15 atoms, 18 k-points, 5 steps): 20 s on 4 vCPUs (Intel Xeon).", "r²SCAN+rVV10 single point with band energies (15 atoms, 18 k-points, bands at 25 k-points): 7 s on 16 vCPUs (Intel Xeon).", "r²SCAN+rVV10 single point with band energies (15 atoms, 18 k-points, bands at 11 k-points): 8 s on 4 vCPUs (AMD EPYC).", "Together these used 8.4 vCPU-minutes."]}}